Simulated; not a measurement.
{"formula": "LiV(PO4)F", "space_group": "P-1", "property": "orbital make-up of the electronic states", "method": {"name": "r²SCAN+U (U = 1 eV on V), with Löwdin's projections of the states", "program": "our DFT code", "known_error": "In our tests on eleven compounds of Cr to Ni, VASP's U, which acts on other orbitals than our DFT code's, gave the d states 1 to 9 points more of the valence edge, in one made the lowest empty state another band's, and moved the d states' centre up by up to 0.4 eV and the anion's p down by up to 0.6 in the five where those were compared, while another choice of orbitals often changes a share by 10 to 60% of itself."}, "notes": ["Our DFT code projects the states on free atoms' orbitals, made orthogonal by Löwdin's method, and our own script averages over energy, so counts and shares are approximate.", "A shell's centre is the mean energy of the middle 80% of its filled states, over all its element's atoms, and its marks are the means around their 10% and 90% points. Its count includes its share of the bonds, so a formally empty shell has one too.", "What a shell has below the lowest energy that is counted, as in the 2s bands of N, O and F, is left out, so its count can be short.", "Energies are from the valence-band top, and states are counted down to −12 eV. A shell may have gaps between its marks, so its centre is a mean and needn't be a level. Weight in a distant band can pull a mark far out, and the centre too.", "The U lowers the filled states of the shell that it acts on and raises the empty ones, so these figures depend on its size.", "The shares of the highest filled and the lowest empty state are means over any states that are degenerate with them. Those within 0.3 eV can differ, since a flatter band nearby can outweigh that state.", "The rest of the states lies in shells that aren't named, such as most elements' outer s, or in no orbital, as between the atoms. Most metals' empty p shells aren't projected on, so their neighbours' counts and shares take in part of that weight.", "The remaining notes are on the crystal's structure and ground state.", "In our tests on oxides, the gap in r²SCAN with a U missed measured ones by 0.5 eV on average, and was about as often too wide as too narrow.", "r²SCAN+U can choose the wrong magnetic order, or give one to a crystal that really has none."], "caution": "The crystal's structure or ground state is in some doubt; see the notes after the results.", "values": {"filled_shells": {"V 3d": {"electrons_per_atom": 3.0, "centre_eV": -2.44, "lower_mark_eV": -7.0, "upper_mark_eV": -0.2}, "P 3p": {"electrons_per_atom": 1.0, "centre_eV": -6.79, "lower_mark_eV": -7.6, "upper_mark_eV": -4.2}, "O 2p": {"electrons_per_atom": 5.1, "centre_eV": -4.5, "lower_mark_eV": -7.8, "upper_mark_eV": -2.3}, "F 2p": {"electrons_per_atom": 5.7, "centre_eV": -5.58, "lower_mark_eV": -6.7, "upper_mark_eV": -4.0}}, "shares_within_0.3_eV_of_the_valence_band_top_percent": {"V 3d": 78, "O 2p": 14, "F 2p": 5, "P 3p": 1, "the rest": 2}, "shares_within_0.3_eV_of_the_conduction_band_bottom_percent": {"V 3d": 86, "O 2p": 10, "P 3p": 1, "F 2p": 1, "the rest": 2}, "shares_of_the_highest_filled_state_percent": {"V 3d": 75, "O 2p": 15, "F 2p": 7, "the rest": 3}, "shares_of_the_lowest_empty_state_percent": {"V 3d": 89, "O 2p": 7, "P 3p": 1, "F 2p": 1, "the rest": 2}, "other_spins_edge_below_the_valence_band_top_eV": 1.86, "other_spins_edge_above_the_conduction_band_bottom_eV": 1.28, "top_and_bottom_have_opposite_spins": false}, "structure": {"cell": {"a": 5.157, "b": 5.307, "c": 7.282, "alpha": 106.8, "beta": 108.91, "gamma": 97.96}, "sites": [["Li", "2i", 0.268, 0.6173, 0.1886], ["V", "1a", 0, 0, 0], ["V", "1b", 0, 0, 0.5], ["P", "2i", 0.3217, 0.6403, 0.7648], ["O", "2i", 0.1236, 0.6623, 0.8878], ["O", "2i", 0.2487, 0.7847, 0.6096], ["O", "2i", 0.3101, 0.3405, 0.6581], ["O", "2i", 0.3685, 0.2424, 0.0782], ["F", "2i", 0.1357, 0.9297, 0.2649]], "relaxed_in": "r²SCAN+U (U = 1 eV on V)", "starting_structure": "a calculated one from the Materials Project"}, "ground_state": {"method": "r²SCAN+U", "program": "our DFT code", "energy_above_hull_meV_per_atom": 0, "magnetic_order": "ferromagnetic", "kind_of_order_is_decided_in_this_method": false}, "notes_on_the_results": {"notes": ["The remaining notes are on the crystal's structure and ground state.", "The magnetic order is undecided, since the lowest states are too close to rank with confidence.", "The gap depends on the order: in r²SCAN+U and on the same k-points, another state, with opposed spins and no net moment, has a gap that is 0.29 eV wider.", "The electrons with a U may settle in several states, and this is the lowest that a search found in this cell."]}, "run_times": {"this_property": ["Our DFT code, r²SCAN+U single point with density of states (16 atoms, 120 k-points, 1,188-point k-mesh for the density of states, spin-polarised): 97 s on 16 vCPUs (AMD EPYC)."]}}